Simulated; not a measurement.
{"formula": "Cs2AuNbS4", "space_group": "Fddd", "property": "relaxed structure and formation energy", "method": {"name": "r²SCAN+rVV10", "program": "dft"}, "notes": ["A learned potential took the relaxation's first steps, and DFT finished it. No distortion of lower symmetry was looked for, except any that an order of spins or orbitals brings, so the crystal may be unstable against one.", "The values with spin–orbit coupling rest on a further run, with no atom moved. All the others leave it out.", "The hull is built from a list of measured and predicted phases of these elements, in the same method. Most of those were relaxed by a learned potential and then loosely by DFT, which in a few left the potential's cell as it was.", "In our tests the cohesive energies of 22 transition metals missed by 0.4 eV per atom on average, and a compound carries its elements' errors in proportion.", "The formation energy is relative to bcc Cs, fcc Au, bcc Nb and orthorhombic S₈.", "Our list of phases has no other structure of this formula, so none was compared.", "The gap in r²SCAN+rVV10 is typically 20 to 30% too narrow, by our tests."], "structure": {"origin_choice": 2, "cell": {"a": 5.813, "b": 14.059, "c": 24.07}, "sites": [["Cs", "16g", 0.125, 0.125, 0.3011], ["Au", "8a", 0.125, 0.125, 0.125], ["Nb", "8b", 0.125, 0.125, 0.625], ["S", "32h", 0.0974, 0.2771, 0.8201]], "relaxed_in": "r²SCAN+rVV10", "before_relaxation": {"source": "a calculated one from the Alexandria database", "space_group": "Fddd", "origin_choice": 2, "cell": {"a": 5.876, "b": 14.584, "c": 24.903}, "sites": [["Cs", "16g", 0.125, 0.125, 0.3011], ["Au", "8a", 0.125, 0.125, 0.125], ["Nb", "8b", 0.125, 0.125, 0.625], ["S", "32h", 0.0958, 0.2801, 0.8212]]}}, "values": {"formation_energy_eV_per_atom": -1.178, "energy_above_hull_meV_per_atom": 14, "cohesive_energy_eV_per_atom": 4.23, "band_gap_eV": 1.93, "gap_is_direct": false, "least_direct_gap_eV": 2.11, "density_g_per_cm3": 4.62, "volume_Å3_per_atom": 30.73, "magnetic_order": "none", "formation_energy_with_spin_orbit_eV_per_atom": -1.179, "band_gap_with_spin_orbit_eV": 1.91, "least_direct_gap_with_spin_orbit_eV": 2.09, "dimensions_of_bonding": 3, "is_polar": false, "nearest_neighbours_Å": {"Nb–S": 2.31, "Au–S": 2.5, "Cs–S": 3.51}, "neighbours": {"Cs": "8 S (2 at 3.51, 2 at 3.61 and 4 at 3.77 Å)", "Au": "4 S at 2.50 Å and 2 Nb at 2.91 Å [AuS₄ tetrahedron, angles 100 to 116°]", "Nb": "4 S at 2.31 Å and 2 Au at 2.91 Å [NbS₄ tetrahedron]", "S": "1 Nb at 2.31 Å, 1 Au at 2.50 Å (Nb–S–Au 74°) and 4 Cs (1 at 3.51, 1 at 3.61 and 2 at 3.77 Å)"}, "lowest_mixture_of_other_formulas": [{"formula": "CsNbS3", "space_group": "Pnma", "share_of_atoms": 0.417, "formation_energy_eV_per_atom": -1.334, "structure_is_from": "Alexandria"}, {"formula": "Cs3NbS4", "space_group": "Pnma", "share_of_atoms": 0.333, "formation_energy_eV_per_atom": -1.522, "structure_is_from": "Alexandria"}, {"formula": "CsAu3S2", "space_group": "P-3m1", "share_of_atoms": 0.25, "formation_energy_eV_per_atom": -0.515, "structure_is_from": "the Materials Project"}], "energy_above_that_mixture_meV_per_atom": 14}, "notes_on_the_results": {"notes": ["Through its 4 S, Au shares edges with 2 Nb. Through its 4 S, Nb shares edges with 2 Au. That count leaves out Cs.", "No moments survive from a start with parallel spins.", "The band gap is indirect, from a point near k = (0.56, 0, 0) to Γ. The least direct gap lies at a point near k = (0.52, 0, 0). Here k is in the reciprocal axes of the conventional cell."], "on_the_method": {"known_error": "On compounds with a large volume per atom in our tests, it missed measured formation enthalpies by 0.06 eV per atom and volumes by 1.7% on average. Its competing phases and elements may have used any of our builds. Put on one zero, their energies agreed within 0.13 meV per atom in nine of ten, but about one magnetic run in fifty ended in another state."}}, "run_times": {"relaxation_and_ground_state": ["The learned potential PET-MAD, first guess at the structure, which DFT may not use (16 atoms): 12 s on 4 vCPUs (AMD EPYC).", "r²SCAN+rVV10 single point, 2 runs (16 atoms, 20 k-points): 16 s and 23 s (spin-polarised) on 4 vCPUs (Intel Xeon).", "r²SCAN+rVV10 single point (16 atoms, 80 k-points): 9 s on 16 vCPUs (Intel Xeon).", "r²SCAN+rVV10 relaxation (16 atoms, 20 k-points, 5 steps): 12 s on 16 vCPUs (Intel Xeon).", "r²SCAN+rVV10 single point with band energies (16 atoms, 20 k-points, bands at 45 k-points): 18 s on 16 vCPUs (Intel Xeon).", "r²SCAN+rVV10 single point with band energies, 2 runs (16 atoms, 20 k-points): 24 s (bands at 10 k-points) and 36 s (bands at 12 k-points) on 4 vCPUs (Intel Xeon).", "r²SCAN+rVV10+SOC single point with band energies (16 atoms, 20 k-points, bands at 12 k-points): 37 s on 16 vCPUs (Intel Xeon).", "Together these used 28 vCPU-minutes."]}}